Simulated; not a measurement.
{"formula": "Cr2Ti3Sn(PO4)6", "space_group": "P1", "property": "Bader charges", "method": {"name": "r²SCAN+U (U = 1 eV on Cr and 1.4 eV on Ti), with Bader's analysis of the density", "program": "our DFT code", "known_error": "In our tests on over 100 crystals, our DFT code's and VASP's mean charges of an element differed by 0.01 e in the median, and by about 0.3 e at most, in perchlorates, where our DFT code's match a calculation with all the electrons."}, "notes": ["Sites are numbered by element in the order of the structure's list, and are given only where an element's atoms differ by 0.05 e or more.", "A Bader charge is not an oxidation state: in a salt it's usually smaller, and in an alloy it also counts how the atoms share the space.", "Our own script averages the atoms' charges, and gives any maximum of the density on a bond between two like atoms of a non-metal or metalloid to those atoms.", "The values leave out spin–orbit coupling.", "The remaining notes are on the crystal's structure and ground state.", "In our tests on oxides, the gap in r²SCAN with a U missed measured ones by 0.5 eV on average, and was about as often too wide as too narrow.", "r²SCAN+U can choose the wrong magnetic order, or give one to a crystal that really has none.", "With a U, an order of the d orbitals can distort a crystal far more than it really does."], "caution": "The crystal's structure or ground state is in some doubt; see the notes after the results.", "values": {"mean_charges_e": {"Cr": 1.58, "Ti": 2.28, "Sn": 2.74, "P": 3.91, "O": -1.51}, "charges_of_unlike_sites_e": {"Ti1": 2.19, "Ti2": 2.47, "Ti3": 2.17, "O1": -1.51, "O2": -1.53, "O3": -1.51, "O4": -1.45, "O5": -1.52, "O6": -1.51, "O7": -1.52, "O8": -1.44, "O9": -1.52, "O10": -1.53, "O11": -1.48, "O12": -1.53, "O13": -1.45, "O14": -1.53, "O15": -1.49, "O16": -1.5, "O17": -1.52, "O18": -1.5, "O19": -1.53, "O20": -1.51, "O21": -1.53, "O22": -1.53, "O23": -1.5, "O24": -1.52}, "mean_basin_volumes_Å3": {"Cr": 12.2, "Ti": 7.6, "Sn": 9.7, "P": 2.8, "O": 15.6}}, "structure": {"cell": {"a": 8.489, "b": 8.494, "c": 8.68, "alpha": 118.42, "beta": 91.64, "gamma": 118.94}, "sites": [["Cr", "1a", 0, 0, 0], ["Cr", "1a", 0.4937, 0.0066, 0.5053], ["Ti", "1a", 0.135, 0.7203, 0.8604], ["Ti", "1a", 0.3477, 0.3009, 0.6514], ["Ti", "1a", 0.6381, 0.7241, 0.3629], ["Sn", "1a", 0.8492, 0.2954, 0.147], ["P", "1a", 0.043, 0.8103, 0.2606], ["P", "1a", 0.2431, 0.5229, 0.4688], ["P", "1a", 0.443, 0.2208, 0.9635], ["P", "1a", 0.5438, 0.7983, 0.0387], ["P", "1a", 0.7325, 0.4901, 0.5411], ["P", "1a", 0.9487, 0.2179, 0.7571], ["O", "1a", 0.0115, 0.5929, 0.2004], ["O", "1a", 0.055, 0.8402, 0.098], ["O", "1a", 0.0839, 0.3389, 0.2765], ["O", "1a", 0.1089, 0.2017, 0.6901], ["O", "1a", 0.1752, 0.6312, 0.6168], ["O", "1a", 0.2389, 0.9857, 0.4216], ["O", "1a", 0.2505, 0.0406, 0.9478], ["O", "1a", 0.3091, 0.4056, 0.5149], ["O", "1a", 0.3928, 0.8322, 0.999], ["O", "1a", 0.4021, 0.6976, 0.4482], ["O", "1a", 0.417, 0.1903, 0.7728], ["O", "1a", 0.4899, 0.4357, 0.12], ["O", "1a", 0.4982, 0.5787, 0.878], ["O", "1a", 0.5626, 0.826, 0.2261], ["O", "1a", 0.5741, 0.3152, 0.5657], ["O", "1a", 0.6026, 0.1865, 0.9847], ["O", "1a", 0.6646, 0.6052, 0.5002], ["O", "1a", 0.7442, 0.9724, 0.0525], ["O", "1a", 0.7542, 0.0437, 0.5989], ["O", "1a", 0.7826, 0.3611, 0.3805], ["O", "1a", 0.888, 0.8314, 0.3259], ["O", "1a", 0.8967, 0.6616, 0.7264], ["O", "1a", 0.9445, 0.18, 0.9175], ["O", "1a", 0.9879, 0.4379, 0.8302]], "relaxed_in": "r²SCAN+U (U = 1 eV on Cr and 1.4 eV on Ti)", "starting_structure": "a calculated one from the Materials Project"}, "ground_state": {"method": "r²SCAN+U", "program": "our DFT code", "energy_above_hull_meV_per_atom": 58, "magnetic_order": "ferrimagnetic", "kind_of_order_is_decided_in_this_method": false}, "notes_on_the_results": {"notes": ["The remaining notes are on the crystal's structure and ground state.", "The crystal's relaxation began in space group R3 with 36 atoms in the primitive cell, and didn't keep that symmetry.", "The magnetic order is undecided, since the lowest states are too close to rank with confidence."]}, "run_times": {"this_property": ["Our DFT code, r²SCAN+U single point with Bader charges (36 atoms, 144 k-points, spin-polarised): 4.1 min on 16 vCPUs (AMD EPYC)."]}}